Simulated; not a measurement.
{"formula": "La2MgAl", "space_group": "Imm2", "property": "orbital make-up of the electronic states", "method": {"name": "r²SCAN, with Löwdin's projections of the states", "program": "our DFT code", "known_error": "In our tests on 61 crystals, our DFT code and VASP agreed within 0.05 eV on a centre and 1 point on a share nine times in ten, but another choice of orbitals often changes a share by 10 to 60% of itself, and typically moves a centre by 0.1 eV, or by 0.3 for an early metal's d and 0.7 for a metal's p."}, "notes": ["Our DFT code projects the states on free atoms' orbitals, made orthogonal by Löwdin's method, and our own script averages over energy, so counts and shares are approximate.", "A shell's centre is the mean energy of the middle 80% of its filled states, over all its element's atoms, and its marks are the means around their 10% and 90% points. Its count includes its share of the bonds, so a formally empty shell has one too.", "Energies are from the Fermi level, and states are counted down to −12 eV, or −17 for La 5d and Al 3p. A shell may have gaps between its marks, so its centre is a mean and needn't be a level. Weight in a distant band can pull a mark far out, and the centre too.", "Densities of states are of both spins, and are converged to about 5%, except beside narrow peaks and in dips. Those at the Fermi level are averaged over about 0.1 eV, so beside a steep edge they take in its tail.", "The rest of the states lies in shells that aren't named, such as most elements' outer s, or in no orbital, as between the atoms. Most metals' empty p shells aren't projected on, so their neighbours' counts and shares take in part of that weight.", "The d shell of La is wide enough to take in part of the neighbours' states, so its weight in the filled states and at the Fermi level can be too high.", "The f shell of La is empty in the free atom, so its count is mixed in from other states, and its weight in the filled states and at the Fermi level depends much on the projection."], "caution": "The crystal's structure or ground state is in some doubt; see the notes after the results.", "structure": {"cell": {"a": 3.898, "b": 5.387, "c": 10.924}, "sites": [["La", "2a", 0, 0, 0], ["La", "2b", 0, 0.5, 0.2225], ["Mg", "2a", 0, 0, 0.4454], ["Al", "2b", 0, 0.5, 0.7606]], "relaxed_in": "r²SCAN", "starting_structure": "a calculated one from the Alexandria database"}, "values": {"filled_shells": {"La 5d": {"electrons_per_atom": 2.5, "centre_eV": -1.2, "lower_mark_eV": -3.6, "upper_mark_eV": -0.2}, "La 4f": {"electrons_per_atom": 0.1, "centre_eV": -0.74, "lower_mark_eV": -2.4, "upper_mark_eV": -0.1}, "Al 3p": {"electrons_per_atom": 2.3, "centre_eV": -1.52, "lower_mark_eV": -3.3, "upper_mark_eV": -0.4}}, "states_at_the_fermi_level_per_eV_per_atom": 0.92, "mean_states_per_eV_per_atom_in_ranges_from_the_fermi_level": {"−1.5 to 0 eV": 0.95, "−0.3 to 0 eV": 0.98, "0 to 0.3 eV": 0.68, "0 to 1.5 eV": 0.91}, "shares_at_the_fermi_level_percent": {"La 5d": 63, "Al 3p": 16, "La 4f": 6, "the rest": 15}, "states_at_the_fermi_level_per_eV_per_atom_of_its_element": {"La 5d": 1.16, "La 4f": 0.12, "Al 3p": 0.58}}, "ground_state": {"method": "r²SCAN", "program": "our DFT code", "energy_above_hull_meV_per_atom": 66, "magnetic_order": "ferromagnetic", "kind_of_order_is_decided_in_this_method": false}, "notes_on_the_results": {"notes": ["Within 1.5 eV of the Fermi level the density of states, per eV and atom and averaged over about 0.1 eV, is highest (1.50) at the upper end of that range. Within 1.5 eV of the Fermi level it is lowest (0.58) at +0.25 eV.", "The remaining notes are on the crystal's structure and ground state.", "Another structure of this formula, one from the Materials Project in space group Fm-3m, lies 42 meV per atom below the crystal.", "The magnetic order is undecided, since a rougher run with opposed spins, which are slight within the atomic spheres, ended near or below parallel spins and wasn't followed up. DFT often gives a metal weak moments that the real one lacks, so this one's may not be real."]}, "run_times": {"this_property": ["Our DFT code, r²SCAN single point with density of states, 2 runs (4 atoms, 18×18×18 k-mesh for the density of states, spin-polarised): 95 s (10×10×10 k-mesh) and 2.7 min (15×15×15 k-mesh) on 16 vCPUs (Intel Xeon)."]}}